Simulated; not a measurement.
{"formula": "PbHgPaBr6", "space_group": "P-31c", "property": "electric field gradients and quadrupole couplings", "method": {"name": "r²SCAN+rVV10", "program": "dft", "known_error": "These runs use the DFT code's usual PAW data, as the ground state did."}, "notes": ["The gradients are for atoms at rest. Vzz is the tensor's principal value of largest size. A coupling is the size of eQVzz/h, for the isotope's tabulated quadrupole moment Q (Stone, IAEA, INDC(NDS)-0833, 2021).", "Spin–orbit coupling is left out, which can move the gradients at and beside Pb, Hg and Pa. In our tests it moved some heavy elements' by next to nothing, and Bi's in Bi₂Se₃ by over half.", "We haven't compared a gradient at Pb and Hg with measurement, so the known error doesn't cover it.", "The gradients are those of the magnetic state, whose order, uneven filling of the orbitals or slight distortion can give a site a gradient or an asymmetry that the structure's symmetry forbids. Where it makes a site's atoms differ, the largest is given. An NQR line leaves out the hyperfine field of that order, which would split it.", "The remaining notes are on the crystal's structure and ground state.", "Few compounds of Pa have been made, so a missing competing phase is likelier than usual.", "A partly filled 5f shell has several states in r²SCAN, and a calculation can end in one that is up to 0.1 eV per atom above the lowest, with another gap and another ranking of the magnetic orders.", "r²SCAN puts the filled 5f levels of protactinium too high and the empty ones too low, so the real gap may be much wider than r²SCAN's, as it was by 1.5 to 2 eV in our tests of three dioxides.", "The ground state's two gaps alone don't show whether spin–orbit coupling has inverted the bands.", "With spin–orbit coupling a gap in r²SCAN+rVV10 is usually too narrow, unless the bands are inverted, so it needn't be nearer the real one than the gap without.", "r²SCAN+rVV10 can choose the wrong magnetic order, or give one to a crystal that really has none."], "caution": "The crystal's structure or ground state is in some doubt; see the notes after the results.", "structure": {"cell": {"a": 7.673, "c": 14.142}, "sites": [["Pb", "2c", "1/3", "2/3", 0.25], ["Hg", "2b", 0, 0, 0], ["Pa", "2d", "2/3", "1/3", 0.25], ["Br", "12i", 0.0207, 0.3903, 0.6326]], "relaxed_in": "r²SCAN+rVV10", "starting_structure": "a calculated one from the Alexandria database"}, "values": {"sites": {"Pb": {"Vzz_1e21_V_per_m2": 0.47, "asymmetry": 0.0}, "Hg": {"Vzz_1e21_V_per_m2": 0.22, "asymmetry": 0.0, "Vzz_axis": "along c", "isotope": "201Hg", "quadrupole_coupling_size_MHz": 2.06, "highest_NQR_line_MHz": 1.03}, "Pa": {"Vzz_1e21_V_per_m2": null}, "Br": {"Vzz_1e21_V_per_m2": -9.17, "asymmetry": 0.76, "isotope": "79Br", "quadrupole_coupling_size_MHz": 68.4, "highest_NQR_line_MHz": 37.3}}}, "ground_state": {"method": "r²SCAN+rVV10", "program": "dft", "energy_above_hull_meV_per_atom": 92, "magnetic_order": "ferromagnetic", "kind_of_order_is_decided_in_this_method": false}, "notes_on_the_results": {"notes": ["In 10²¹ V/m², Vzz comes out as −1.76 (asymmetry 0.00) at Pa. That isn't given as a value, since the f shell may be partly filled, and this calculation can't be relied on for which of its orbitals are filled.", "The remaining notes are on the crystal's structure and ground state.", "The crystal's relaxation moved far from the starting structure.", "The crystal's strongest bonds, judged by their lengths, formed layers before its relaxation, and now form a three-dimensional network.", "The ground state's moments on protactinium are the spins alone, without the orbital moments that spin–orbit coupling brings. The real moments on protactinium, and their order, may be quite different, or they may vanish.", "The magnetic order is undecided, since the lowest states are too close to rank with confidence. The spins lie 7.7 Å or more apart and hardly couple, so they would be paramagnetic at all but the lowest temperatures."]}, "run_times": {"this_property": ["r²SCAN+rVV10 single point with electric field gradients (18 atoms, 75 k-points, spin-polarised): 64 s on 4 vCPUs (Intel Xeon)."]}}